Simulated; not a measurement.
{"formula": "MoSi2", "space_group": "I4/mmm", "property": "a first look at the mean thermal expansion and, from orthorhombic up, each axis's", "method": {"name": "quasi-harmonic phonons in a learned potential, starting from the crystal as relaxed in r²SCAN", "program": "the learned potential PET-OMAD", "settings": {"potential": "PET-OMAD"}, "run_in": "PET-OMAD", "by_quantity": ["bulk modulus: PET-OMAD, Reuss's bound at 300 K, on a structure that the potential relaxed and DFT didn't", "Grüneisen parameter: PET-OMAD, quasi-harmonic to first order, on a structure that the potential relaxed and DFT didn't, at 300 K", "heat capacity: PET-OMAD, quasi-harmonic to first order, at constant pressure, on a structure that the potential relaxed and DFT didn't, at 300 K", "linear thermal expansion: PET-OMAD, quasi-harmonic to first order, on a structure that the potential relaxed and DFT didn't, at 300 K; a mean over directions", "mean linear thermal expansion: PET-OMAD, quasi-harmonic to first order, on a structure that the potential relaxed and DFT didn't; a mean over directions"], "in_general": "The potential, not DFT, relaxes the crystal, whose phonons are calculated with it pulled and pushed. Grüneisen's relation gives the expansion, at the volume of 0 K. A potential's phonons can change erratically with strain. Which axis expands most is often wrong. The potential gives the forces and stresses. Our own scripts relax the crystal and take its compliance and force constants by finite differences, phonopy interpolates those, and the scripts sum over the modes.", "caveats": ["In our test PET-OMAD ranked the axes rightly for only 11 of 22 crystals. It leaves out electrons, spins, defects, melting and other changes of phase, and any anharmonicity beyond the modes' shift with strain.", "This first-order formula was chosen here over the full quasi-harmonic one because it matched measured expansions better, and this crystal may have been among those compared."]}, "caution": "Some of these results are doubtful; see the notes after them.", "structure": {"cell": {"a": 3.202, "c": 7.819}, "sites": [["Mo", "2a", 0, 0, 0], ["Si", "4e", 0, 0, 0.3353]], "relaxed_in": "r²SCAN", "starting_structure": "a measured one from the Crystallography Open Database"}, "values": {"mean_linear_thermal_expansion_at_300_K_by_a_learned_potential_in_10⁻⁶/K": 7.5, "mean_linear_thermal_expansion_from_300_to_1000_K_by_a_learned_potential_in_10⁻⁶/K": 8.4, "mean_Grüneisen_parameter_at_300_K_by_a_learned_potential": 1.66, "thermal_pressure_coefficient_at_300_K_by_a_learned_potential_in_MPa/K": 4.42, "Reuss_bulk_modulus_at_300_K_by_a_learned_potential_in_GPa": "193.3 (and 200.0 at 0 K without vibrations)", "heat_capacity_at_constant_pressure_at_300_K_by_a_learned_potential_in_J/(K·mol_of_atoms)": 21.6, "thermal_expansion_along_a_at_300_K_by_a_learned_potential_in_10⁻⁶/K": 7.5, "thermal_expansion_along_b_at_300_K_by_a_learned_potential_in_10⁻⁶/K": 7.5, "thermal_expansion_along_c_at_300_K_by_a_learned_potential_in_10⁻⁶/K": 7.6}, "notes_on_the_results": {"notes": ["Thermal expansion, quasi-harmonic to first order, in the learned potential PET-OMAD, which learned PBEsol. The potential itself relaxed the crystal, to 13.28 Å³ per atom, and every value here is for that structure, which DFT didn't relax. The phonons are on a dense mesh, with the crystal pulled and pushed a little. The axes are those of its cell in I4/mmm, with a = 3.19 and c = 7.83 Å. The values along them are very unsure: the length of our pulls alone can part two equivalent directions by 10 × 10⁻⁶/K, as it did when hcp Zr was treated as orthorhombic. In our test PET-OMAD ranked the axes rightly for only 11 of 22 crystals. It leaves out electrons, spins, defects, melting and other changes of phase, and any anharmonicity beyond the modes' shift with strain.", "At 300 K the mean linear coefficient is 7.5 × 10⁻⁶/K: 7.5 across c and 7.6 along c. The mean coefficient is 2.8 at 100 K, 6.3 at 200 K, 8.0 at 400 K, 8.3 at 500 K, 8.5 at 700 K, 8.7 at 1000 K and 8.7 at 1300 K, and averages 8.4 from 300 to 1000 K. The modes and the stiffness are kept as at 0 K, so a real crystal's coefficient usually rises further when hot.", "At 300 K the coefficient is the mean Grüneisen parameter, 1.66, times the heat capacity, 2.66 J/(K cm³), over three times the bulk modulus, 196.1 GPa by Reuss's bound, all at the volume that zero-point motion gives at 0 K. The first two multiply to the thermal pressure coefficient, by which the pressure rises at fixed volume: 4.42 MPa/K.", "The lowest third of the modes, at 197 cm⁻¹ on average and with 72% of their kinetic energy on Mo, have a Grüneisen parameter of 1.43, and add 2.3 × 10⁻⁶/K to the mean coefficient. For the middle third (274 cm⁻¹, 77% on Si) those are 1.82 and 2.8, and for the highest (366 cm⁻¹, 95% on Si) 1.77 and 2.4.", "If the cell were held, the thermal pressure would grow by 4.23 across c and 4.90 along c, in MPa/K. The compliances that turn that into strain, at the volume of 0 K, are S₁₁ + S₁₂ = 2.29, S₁₃ = −0.46 and S₃₃ = 2.34 per TPa.", "Zero-point motion changes the static crystal's volume by +0.54%, and warming to 300 K by a further +0.38%. That takes the bulk modulus from the static crystal's 200.0 GPa to 193.3. The heat capacity at 300 K is 21.4 J/(K·mol of atoms) at constant volume, and 21.6 at constant pressure."], "on_the_method": {"caveats": ["The phonons are on a dense mesh, with the crystal pulled and pushed a little. The axes are those of its cell in I4/mmm, with a = 3.19 and c = 7.83 Å. The values along them are very unsure: the length of our pulls alone can part two equivalent directions by 10 × 10⁻⁶/K, as it did when hcp Zr was treated as orthorhombic."]}}, "run_times": {"this_calculation": ["The learned potential PET-OMAD, relaxation (3 atoms): 10 s on 4 vCPUs (Intel Xeon).", "The learned potential PET-OMAD, relaxation, and quasi-harmonic phonons in supercells (3-atom unit cell): 49 s on 4 vCPUs (Intel Xeon).", "Together these used 3.9 vCPU-minutes."]}}